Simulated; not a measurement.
{"formula": "NaYTiO4", "space_group": "Pbcm", "property": "relaxed structure and formation energy", "method": {"name": "r²SCAN", "program": "dft", "known_error": "On oxides and halides in our tests, it missed measured formation enthalpies by 0.07 eV per atom and volumes by 1% on average. Its competing phases and elements may have used any of our builds. Put on one zero, their energies agreed within 0.13 meV per atom in nine of ten, but about one magnetic run in fifty ended in another state."}, "notes": ["The hull is built from a list of measured and predicted phases of these elements, in the same method. Most of those were relaxed by a learned potential and then loosely by DFT, which in a few left the potential's cell as it was.", "In our tests the cohesive energies of 22 transition metals missed by 0.4 eV per atom on average, and a compound carries its elements' errors in proportion.", "A label such as O1 counts that element's sites, in the structure's order.", "The formation energy is relative to bcc Na, hcp Y (ferromagnetic in r²SCAN, unlike the real metal; the moments lower that metal by about 40 meV per Y atom), ω-Ti (lower in r²SCAN than its usual form) and O₂ molecules.", "The gap in r²SCAN is typically 20 to 30% too narrow, by our tests."], "caution": "Some of these results are doubtful; see the notes after them.", "values": {"formation_energy_eV_per_atom": -3.259, "energy_above_hull_meV_per_atom": 21, "cohesive_energy_eV_per_atom": 6.29, "band_gap_eV": 2.97, "gap_is_direct": true, "least_direct_gap_eV": 2.97, "density_g_per_cm3": 4.27, "volume_Å3_per_atom": 12.44, "magnetic_order": "none", "dimensions_of_bonding": 3, "is_polar": false, "nearest_neighbours_Å": {"Ti–O": 1.74, "Y–O": 2.17, "Na–O": 2.28}, "neighbours": {"Na": "7 O at 2.28 to 2.93 Å [2 more O at 3.13 Å]", "Y": "8 O at 2.17 to 2.68 Å [1 more O at 3.24 Å]", "Ti": "6 O (5 at 1.74 to 1.95 and 1 at 2.49 Å) [TiO₆ octahedron, uneven bonds, angles 76 to 104°]", "O1": "2 Ti at 1.93 Å (165° apart), 2 Y at 2.46 Å and 2 Na at 2.81 Å", "O2": "2 Ti at 1.95 Å (141° apart) and 2 Y at 2.36 Å", "O3": "1 Ti at 1.74 Å and 5 Na at 2.28 to 2.93 Å", "O4": "4 Y (1 at 2.17, 1 at 2.24 and 2 at 2.68 Å) and 1 Ti at 2.49 Å"}, "shortest_distances_of_other_pairs_Å": {"Na–Ti": 3.21, "Y–Ti": 3.25, "Na–Na": 3.38, "Y–Y": 3.57, "Ti–Ti": 3.69, "Na–Y": 3.8}, "lowest_mixture_of_other_formulas": [{"formula": "Y2TiO5", "space_group": "Pnma", "share_of_atoms": 0.571, "formation_energy_eV_per_atom": -3.742, "structure_is_from": "the Materials Project"}, {"formula": "Na2TiO3", "space_group": "C2/c", "share_of_atoms": 0.429, "formation_energy_eV_per_atom": -2.663, "structure_is_from": "Alexandria"}], "energy_above_that_mixture_meV_per_atom": 21}, "structure": {"cell": {"a": 12.363, "b": 5.375, "c": 5.243}, "sites": [["Na", "4d", 0.0865, 0.0033, 0.25], ["Y", "4d", 0.3937, 0.0248, 0.25], ["Ti", "4d", 0.2366, 0.5089, 0.25], ["O", "4c", 0.2566, 0.25, 0], ["O", "4c", 0.7113, 0.25, 0], ["O", "4d", 0.0969, 0.5482, 0.25], ["O", "4d", 0.4355, 0.4305, 0.25]], "relaxed_in": "r²SCAN", "before_relaxation": {"source": "a calculated one from the Materials Project", "space_group": "Pbcm", "cell": {"a": 12.471, "b": 5.44, "c": 5.304}, "sites": [["Na", "4d", 0.0866, 0.0017, 0.25], ["Y", "4d", 0.3939, 0.0253, 0.25], ["Ti", "4d", 0.2375, 0.5086, 0.25], ["O", "4c", 0.2565, 0.25, 0], ["O", "4c", 0.7105, 0.25, 0], ["O", "4d", 0.0976, 0.549, 0.25], ["O", "4d", 0.436, 0.4277, 0.25]]}}, "notes_on_the_results": {"notes": ["A learned potential took the relaxation's first steps, and DFT finished it. Its relaxation looked for no distortion of lower symmetry, except any that an order of spins or orbitals brings. A separate calculation of its harmonic phonons, in the same method, gave an imaginary mode. That may mean that the crystal would distort at 0 K. These values are for the structure as given.", "Through its 7 O, Na shares faces with 2 Na and 1 Ti, edges with 6 Na, 1 Y and 2 Ti, and corners with 4 Na, 2 Y and 2 Ti. Through its 8 O, Y shares faces with 2 Y and 3 Ti, edges with 1 Na, 2 Y and 1 Ti, and corners with 2 Na, 6 Y and 1 Ti. Through its 6 O, Ti shares faces with 1 Na and 3 Y, edges with 2 Na and 1 Y, and corners with 2 Na, 1 Y and 4 Ti (Ti–O–Ti 141 to 165°).", "Another structure of this formula, one built by analogy with a form of NaPrTiO₄, in space group P4/nmm, lies 16 meV per atom above the crystal.", "The relaxed crystal is itself among the listed phases, one from the Materials Project, and the Materials Project or the COD lists a sample in its space group.", "No moments survive from a start with parallel spins.", "The band gap is direct, at Γ."]}, "run_times": {"relaxation_and_ground_state": ["The learned potential PET-MAD, first guess at the structure, which DFT may not use (28 atoms): 11 s on 4 vCPUs (AMD EPYC).", "r²SCAN single point (28 atoms, 36 k-points, spin-polarised): 30 s on 4 vCPUs (AMD EPYC).", "r²SCAN single point (28 atoms, 100 k-points): 10 s on 16 vCPUs (AMD EPYC).", "r²SCAN relaxation (28 atoms, 36 k-points, 7 steps): 13 s on 16 vCPUs (AMD EPYC).", "r²SCAN single point with band energies (28 atoms, 36 k-points, bands at 70 k-points): 13 s on 16 vCPUs (AMD EPYC).", "r²SCAN single point with band energies (28 atoms, 36 k-points, bands at 4 k-points): 18 s on 4 vCPUs (AMD EPYC).", "Together these used 14 vCPU-minutes."]}}